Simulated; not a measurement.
{"material": "amorphous SiO₂/largely crystalline HfO₂ with an oxide layer of Ga, at 3.6×10¹⁴ cations/cm²", "family": "thinner and thicker dipole layers between amorphous silica and largely crystalline hafnia", "design": {"dopant": "Ga", "codopant": null, "share": 50, "cations": 4}, "added_cations_1e14_per_cm2": {"Ga": 3.63}, "method": "Learned potentials made this structure. NEP89 quenched the two films, and PET-MAD relaxed them, and then, with every mass set to 25 u, melted the middle of the stack at 5000 K, held it at 3200 K for 4.5 ps, cooled it to 1400 K in 9 ps and then to 100 K, and relaxed it. r²SCAN at 500 eV (PAW, Γ point, dipole correction) then relaxed it for up to 12 steps, towards 0.12 eV/Å. Atoms tagged 0 stayed where the potentials put them, and those tagged 2 moved as one body. The undoped stacks' and crystalline oxides' values were calculated beforehand in the DFT code, with the same PAW files. A threshold shift is the vacuum step of a blank, which is the same stack with a layer of HfO₂, less this stack's. The blank's layer has as many cations as this one. What HSE06 adds to the blank is taken from a blank with eight. No cell was tested for whether bonds still join the silica to the hafnia.", "check_against_measurements": "At this dose the method failed its check. With La, Al and Y, mean shifts from the blank were 0.165 V off, where predicting no shift gives 0.166, though the three came out in the measured order. From the stack with no layer, which wasn't the check's zero, they were 0.05 V off. The measured values were interpolated or scaled from other doses, and the other elements and quantities are unchecked at this one. No measured shift was compared for Ga.", "limits": "There is no silicon channel, gate metal or fixed charge, and the layer was put at the interface by hand. The potentials have no explicit long-range electrostatics. PET-MAD's energies favour large dipoles more than r²SCAN's do, so it probably exaggerates differences between layers. The slab's free faces can set its gap. The melt's height is fixed by an assumed volume for each oxide, which the added thickness mostly repeats.", "note": "This is one small glass. Its step scatters from glass to glass by 0.6 to 1.2 V, depending on the layer, so only the mean of many is a prediction. A state's shares are as the DFT code divides it among the atoms, and another division would give other shares.", "zero_of_the_shifts": "The blank only adds HfO₂ to HfO₂, which should shift nothing, yet its vacuum step lies 0.21 ± 0.05 V from that of the stack with no layer, for an unknown cause. So the zero of these shifts is unsure by about that much, and those from the blank were mostly more negative than the measured ones.", "threshold_shift_of_all_cells_V": {"mean": 0.1, "standard_error": 0.074, "cells": 126, "mean_from_the_stack_with_no_layer": 0.311}, "r2SCAN": {"vacuum_step_hafnia_less_silica_eV": -1.708, "slab_gap_eV": 4.353, "highest_filled_state_shares": {"O": 0.95, "Si": 0.01, "Hf": 0.04, "Ga": 0.0}, "lowest_empty_state_shares": {"O": 0.55, "Si": 0.04, "Hf": 0.13, "Ga": 0.28}, "threshold_shift_V": 0.75, "largest_force_left_eV_per_angstrom": 0.116, "dopants": {"Ga": {"effective_coordination_number": 3.68, "oxygen_bond_angstrom": 1.823, "share_of_its_oxygens_on_Si": 0.69, "share_of_its_oxygens_on_Hf": 0.54}}, "Si_O_Si_bridges": 41, "oxygens_on_one_Si": 15, "O_O_bonds": 0}, "structure_from_the_learned_potentials": {"cell_angstrom": [10.5, 10.5, 28.0], "elements": "O O O Si O O Si Si O O O O O O Si O O Si Si O O O Si O O Si Si Si Si O O O Si Si O O O O O O O O O Si O Si O O O O O O Si Si Si O Si O Si O Si O O Si O Si Si O O O O O O O Hf O O O Hf O O O Hf O O O O Hf Hf Hf O Hf Hf Hf O Hf Hf O Hf O Hf Hf O O O Hf Hf O O O O O Hf O O O Hf O O O Hf Hf O Hf O Hf Hf O O O O O O O O O Hf O O O O O O O Ga O Ga O O Ga O O O Ga", "tags": "0010101110110011100001100000111101010111100011001100110001111111000011002121222112111212221121211121112122122111121222122221211111122211222212121111111111", "positions_angstrom": [[1.993, 1.491, 9.059], [4.124, 2.274, 7.662], [2.714, 9.409, 12.292], [9.264, 4.665, 6.137], [8.471, 8.895, 10.2], [5.684, 2.677, 5.63], [5.022, 9.021, 9.369], [3.93, 3.823, 11.5], [8.058, 1.049, 10.439], [8.797, 4.752, 7.692], [7.806, 9.92, 14.165], [1.038, 5.741, 9.862], [2.145, 7.383, 8.122], [10.11, 0.345, 8.814], [6.655, 5.031, 10.942], [10.126, 8.721, 15.032], [3.675, 3.249, 9.997], [0.971, 0.713, 8.051], [4.201, 2.12, 6.056], [4.209, 0.537, 5.694], [8.827, 8.846, 6.147], [4.49, 2.78, 12.667], [8.645, 10.376, 9.438], [0.707, 1.694, 6.768], [6.186, 9.282, 6.126], [2.077, 8.446, 6.889], [9.853, 7.606, 6.457], [4.667, 9.713, 6.515], [5.475, 2.634, 13.973], [2.513, 6.909, 11.675], [7.492, 3.739, 11.618], [6.691, 4.673, 9.354], [0.854, 7.152, 9.086], [8.526, 2.518, 11.05], [7.365, 2.613, 7.761], [5.116, 4.955, 11.446], [4.688, 10.034, 8.103], [3.58, 8.646, 9.948], [0.072, 5.656, 12.197], [1.0, 8.365, 10.22], [5.083, 1.284, 14.906], [10.065, 7.369, 8.083], [2.804, 2.816, 5.483], [7.881, 3.848, 8.679], [5.952, 9.269, 10.752], [10.325, 2.154, 13.565], [1.689, 9.894, 7.494], [1.978, 3.761, 7.76], [0.893, 5.292, 14.785], [7.18, 6.605, 11.069], [3.549, 8.567, 6.214], [7.71, 10.076, 8.15], [2.426, 8.406, 11.041], [1.488, 5.655, 11.45], [2.926, 2.761, 8.629], [8.186, 3.61, 5.464], [1.425, 3.113, 6.375], [6.099, 7.819, 8.931], [9.185, 9.999, 14.978], [9.994, 0.886, 14.564], [7.045, 8.072, 10.293], [9.709, 2.081, 12.068], [9.613, 3.458, 14.209], [2.147, 6.238, 15.419], [9.304, 6.249, 5.721], [7.235, 2.443, 6.139], [7.643, 9.903, 6.54], [7.726, 0.898, 5.848], [9.008, 3.298, 9.718], [2.47, 4.42, 11.896], [0.268, 4.088, 5.804], [0.856, 7.983, 5.906], [8.16, 4.864, 22.483], [6.659, 1.392, 18.393], [1.616, 3.111, 22.107], [1.548, 4.835, 18.607], [8.158, 1.365, 22.479], [0.145, 10.112, 20.722], [9.531, 8.362, 21.008], [3.938, 1.288, 18.907], [3.818, 10.051, 16.995], [0.143, 3.114, 20.72], [5.136, 8.295, 17.211], [8.977, 10.282, 16.652], [8.763, 4.879, 18.86], [2.868, 10.119, 20.524], [3.09, 4.845, 15.471], [1.617, 10.112, 22.11], [1.617, 6.611, 22.103], [6.868, 6.612, 22.111], [7.077, 2.372, 13.859], [2.549, 3.159, 18.409], [4.283, 8.364, 21.006], [2.43, 10.086, 18.472], [2.911, 8.364, 22.476], [7.791, 10.124, 18.363], [7.91, 6.712, 18.335], [6.666, 8.467, 18.599], [6.864, 3.111, 22.108], [9.216, 8.511, 18.804], [7.988, 3.068, 18.401], [2.518, 6.567, 18.46], [0.468, 1.363, 22.535], [6.212, 6.47, 17.153], [2.911, 4.861, 22.474], [9.531, 1.362, 21.008], [0.026, 1.38, 17.168], [5.72, 8.366, 22.536], [5.393, 3.111, 20.718], [4.058, 2.964, 16.971], [9.238, 1.326, 18.832], [1.319, 6.805, 16.708], [4.998, 1.202, 17.207], [2.869, 6.614, 20.52], [8.176, 5.505, 14.446], [5.395, 6.614, 20.721], [4.278, 1.361, 21.008], [0.47, 4.865, 22.533], [8.959, 2.742, 16.663], [8.119, 10.112, 20.525], [6.866, 10.112, 22.108], [9.529, 4.863, 21.008], [8.161, 8.362, 22.481], [7.757, 3.754, 15.194], [0.47, 8.36, 22.534], [4.88, 4.891, 16.732], [10.46, 8.286, 17.039], [1.413, 2.427, 13.679], [1.366, 2.794, 16.601], [1.399, 1.44, 18.704], [6.327, 10.026, 16.666], [8.117, 6.612, 20.525], [0.145, 6.612, 20.714], [5.719, 4.862, 22.533], [4.961, 8.802, 14.672], [4.12, 4.9, 18.715], [4.282, 4.862, 21.004], [5.717, 1.362, 22.534], [2.864, 3.108, 20.521], [2.91, 1.364, 22.484], [6.711, 3.892, 17.089], [8.115, 3.116, 20.524], [3.994, 8.299, 18.874], [5.397, 10.113, 20.715], [1.73, 3.609, 15.01], [5.559, 4.02, 14.858], [9.835, 5.362, 13.791], [2.448, 7.368, 14.367], [1.022, 10.149, 16.954], [6.152, 10.193, 14.768], [1.418, 8.305, 18.673], [9.044, 6.906, 16.836], [3.758, 6.758, 16.732], [3.456, 8.644, 13.723]]}, "structure_after_r2SCAN": {"cell_angstrom": [10.5, 10.5, 28.0], "elements": "O O O Si O O Si Si O O O O O O Si O O Si Si O O O Si O O Si Si Si Si O O O Si Si O O O O O O O O O Si O Si O O O O O O Si Si Si O Si O Si O Si O O Si O Si Si O O O O O O O Hf O O O Hf O O O Hf O O O O Hf Hf Hf O Hf Hf Hf O Hf Hf O Hf O Hf Hf O O O Hf Hf O O O O O Hf O O O Hf O O O Hf Hf O Hf O Hf Hf O O O O O O O O O Hf O O O O O O O Ga O Ga O O Ga O O O Ga", "tags": "0010101110110011100001100000111101010111100011001100110001111111000011002121222112111212221121211121112122122111121222122221211111122211222212121111111111", "positions_angstrom": [[1.993, 1.491, 9.059], [4.124, 2.274, 7.662], [2.527, 9.612, 12.192], [9.264, 4.665, 6.137], [8.458, 8.891, 10.191], [5.684, 2.677, 5.63], [4.997, 9.019, 9.374], [3.76, 3.979, 11.465], [8.02, 1.048, 10.408], [8.797, 4.752, 7.692], [7.11, 10.44, 14.252], [0.974, 5.788, 9.917], [2.145, 7.383, 8.122], [10.11, 0.345, 8.814], [6.529, 5.063, 10.868], [9.351, 9.158, 15.147], [3.583, 3.318, 9.999], [0.971, 0.713, 8.051], [4.201, 2.12, 6.056], [4.209, 0.537, 5.694], [8.827, 8.846, 6.147], [4.211, 2.978, 12.682], [8.642, 10.376, 9.432], [0.707, 1.694, 6.768], [6.186, 9.282, 6.126], [2.077, 8.446, 6.889], [9.853, 7.606, 6.457], [4.667, 9.713, 6.515], [4.973, 3.039, 14.112], [2.328, 7.062, 11.804], [7.265, 3.72, 11.562], [6.665, 4.702, 9.288], [0.854, 7.152, 9.086], [8.348, 2.534, 11.051], [7.365, 2.613, 7.761], [4.979, 5.07, 11.346], [4.688, 10.034, 8.103], [3.569, 8.629, 9.989], [-0.116, 5.781, 12.23], [0.962, 8.419, 10.152], [4.475, 1.738, 15.044], [10.065, 7.369, 8.083], [2.804, 2.816, 5.483], [7.881, 3.848, 8.679], [5.946, 9.296, 10.724], [9.812, 2.506, 13.744], [1.689, 9.894, 7.494], [1.978, 3.761, 7.76], [0.246, 5.743, 14.918], [7.127, 6.612, 11.039], [3.549, 8.567, 6.214], [7.71, 10.076, 8.15], [2.342, 8.5, 11.024], [1.317, 5.79, 11.526], [2.926, 2.761, 8.629], [8.186, 3.61, 5.464], [1.425, 3.113, 6.375], [6.06, 7.813, 8.92], [8.464, 10.47, 15.105], [9.375, 1.331, 14.818], [7.02, 8.085, 10.269], [9.37, 2.167, 12.238], [9.056, 3.846, 14.242], [1.496, 6.74, 15.554], [9.304, 6.249, 5.721], [7.235, 2.443, 6.139], [7.643, 9.903, 6.54], [7.726, 0.898, 5.848], [8.954, 3.327, 9.778], [2.313, 4.561, 11.894], [0.268, 4.088, 5.804], [0.856, 7.983, 5.906], [7.255, 5.339, 22.572], [5.857, 1.899, 18.451], [0.711, 3.586, 22.196], [0.735, 5.288, 18.676], [7.253, 1.84, 22.568], [-0.761, 10.588, 20.811], [8.626, 8.837, 21.097], [3.106, 1.757, 18.988], [3.017, 10.523, 17.077], [-0.763, 3.589, 20.809], [4.317, 8.772, 17.287], [8.178, 10.75, 16.754], [7.946, 5.367, 18.982], [1.962, 10.594, 20.613], [2.434, 5.313, 15.532], [0.712, 10.588, 22.198], [0.712, 7.086, 22.192], [5.962, 7.087, 22.2], [6.577, 2.827, 14.103], [1.754, 3.616, 18.485], [3.378, 8.839, 21.094], [1.605, 10.529, 18.55], [2.006, 8.839, 22.564], [6.972, 10.594, 18.456], [7.065, 7.189, 18.431], [5.815, 8.944, 18.702], [5.958, 3.587, 22.197], [8.357, 8.97, 18.89], [7.212, 3.554, 18.471], [1.685, 7.024, 18.544], [-0.437, 1.838, 22.624], [5.384, 6.965, 17.231], [2.006, 5.337, 22.563], [8.625, 1.838, 21.097], [-0.752, 1.84, 17.258], [4.814, 8.841, 22.625], [4.488, 3.586, 20.806], [3.325, 3.435, 17.066], [8.41, 1.79, 18.915], [0.531, 7.273, 16.783], [4.206, 1.663, 17.299], [1.964, 7.089, 20.608], [7.673, 5.939, 14.284], [4.49, 7.089, 20.81], [3.373, 1.837, 21.097], [-0.435, 5.34, 22.622], [8.274, 3.293, 16.769], [7.213, 10.588, 20.613], [5.961, 10.588, 22.197], [8.624, 5.338, 21.097], [7.256, 8.838, 22.57], [7.186, 4.321, 15.27], [-0.435, 8.835, 22.623], [4.143, 5.342, 16.801], [9.644, 8.706, 17.136], [0.89, 2.796, 13.888], [0.633, 3.241, 16.708], [0.581, 1.898, 18.804], [5.555, 10.481, 16.793], [7.212, 7.088, 20.614], [-0.76, 7.087, 20.803], [4.814, 5.337, 22.621], [4.296, 9.197, 14.876], [3.298, 5.39, 18.779], [3.377, 5.337, 21.092], [4.812, 1.837, 22.623], [1.959, 3.583, 20.61], [2.004, 1.839, 22.572], [6.009, 4.442, 17.154], [7.21, 3.591, 20.613], [3.132, 8.754, 18.942], [4.492, 10.589, 20.804], [1.085, 4.072, 15.148], [4.923, 4.472, 14.911], [9.358, 5.7, 13.706], [1.678, 7.859, 14.436], [0.211, 10.583, 17.066], [5.469, 10.616, 14.912], [0.563, 8.748, 18.783], [8.212, 7.334, 16.931], [2.919, 7.231, 16.75], [2.902, 8.925, 13.787]]}, "run_times": ["melt and quench of 2 cells with the learned potential PET-MAD, 64 runs (154 atoms): 1,950 to 4,652 s each on 4 vCPUs (AMD EPYC, Intel Xeon).", "r²SCAN relaxation, 128 runs (154 atoms): 86 to 663 s each on 16 vCPUs (AMD EPYC, Intel Xeon).", "HSE06 single point, 4 runs (154 atoms): 330 to 685 s each on 16 vCPUs (AMD EPYC, Intel Xeon)."]}